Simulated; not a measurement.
{"formula": "RuSe2", "space_group": "Pa-3", "property": "point defect", "of": {"defect": "F on Se's site"}, "method": {"name": "HSE06 supercell at one k-point, with the atoms held where r²SCAN left them after a search in PBEsol, and corrected for its size", "program": "VASP 6.6.1, with our DFT code for the band gap and the permittivities, and pydefect 0.10.1 for the correction"}, "notes": ["Charges from +1 to −1 were calculated, in a supercell of 48 atoms whose images lie 10.3 Å apart. There, at one mean-value k-point, away from Γ, VASP relaxed eleven defect structures with PBEsol, and then, with r²SCAN, the best at each charge that the defect held. A relaxation stops, often at its first step in the second functional, once it is predicted to gain under 4 meV more in the first or 8 meV in the second, and that gain is counted. One that runs out of steps may have up to 50 meV left. The size correction (after Kumagai and Oba) uses a static permittivity of 21.", "Only the nearest neighbours are listed, so longer bonds may be left out."], "structure": {"cell": {"a": 5.971}, "sites": [["Ru", "4a", 0, 0, 0], ["Se", "8c", 0.3803, 0.3803, 0.3803]], "relaxed_in": "r²SCAN", "starting_structure": "a measured one from the Crystallography Open Database"}, "values": {"host_band_gap_eV": 1.26, "stable_charges": [1, 0], "transition_levels": [{"charges": "+1/0", "above_valence_band_eV": 0.86, "below_conduction_band_eV": 0.4}]}, "ground_state": {"method": "r²SCAN", "program": "our DFT code", "energy_above_hull_meV_per_atom": 0, "magnetic_order": "none"}, "notes_on_the_results": {"notes": ["VASP then ran HSE06 on three of the defect's structures and on the perfect cell, with the atoms held. Those are the states that were stable in r²SCAN or might become so, and the hybrid hasn't tested any other charge. The valence-band top is the perfect cell's highest level, moved by r²SCAN's step from its k-point to the true top, and the gap of 1.3 eV is HSE06's by our DFT code.", "As the Fermi level rises through the gap, the defect's charge goes from +1 to 0. (+1/0) lies 0.86 eV above the valence-band top and 0.40 eV below the conduction-band bottom. No negative state was found to be stable in the gap (though the crossing (0/−1) lies only 0.25 eV inside the conduction band).", "Counting from the valence-band top, the study from r²SCAN's energies, in the same gap, has (+1/0) at 1.02 eV.", "At a charge of +1, it has 3 Ru at 2.44 to 2.52 Å and 1 Se at 2.67 Å, where Se had 1 Se at 2.48 Å and 3 Ru at 2.49 Å. At a charge of 0, with one unpaired electron and 42% of the atoms' spin on one Se, it has 3 Ru at 2.45 Å and 1 Se at 2.82 Å, where Se had 1 Se at 2.48 Å and 3 Ru at 2.49 Å, and lies 0.3 Å off the site.", "At a charge of −1 the extra electrons spread widely from each of the search's usual starting structures that settled in PBEsol, whose conduction band lies too low. So four distorted starting structures were relaxed again at a k-point where that band lies 0.65 eV higher. The lowest structure that kept those electrons localised was relaxed in r²SCAN at the usual k-point, and kept them there too.", "The remaining notes are on the crystal's structure and ground state.", "At its size, the gap in r²SCAN is typically 20 to 40% too narrow, by our tests, and can be under half the real one."], "on_the_method": {"known_error": "Twenty donors' levels were 0.13 eV from measured ones on average, but the eight deeper than 0.1 eV were 0.3 off and the worst 1.2."}}, "run_times": {"this_property": ["Our DFT code, r²SCAN single point (12 atoms, 54 k-points): 4 s on 4 vCPUs (AMD EPYC).", "Our DFT code, HSE06 single point (12 atoms, 5×5×5 k-mesh): 40 s on 16 vCPUs (Intel Xeon).", "Our DFT code, r²SCAN single point with band energies (12 atoms, 5×5×5 k-mesh, bands at 4 k-points): 4 s on 4 vCPUs (AMD EPYC).", "Our DFT code, r²SCAN DFPT Γ-point phonons, permittivity and Born charges with their ground state (12 atoms, 108 k-points, further k-points of its own for the field's response): 57 s on 16 vCPUs (AMD EPYC).", "pydefect, finite-size charge corrections, 13 runs: 1 to 2 s each on 4 vCPUs (AMD EPYC), summing to 14 s.", "Its runs, timed or not, include those on the perfect crystal, and the semilocal search for the defect's structures."]}}